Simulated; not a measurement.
{"formula": "Na8GeAs4", "space_group": "Fd-3m", "property": "point defect", "of": {"defect": "Sb on Ge's site"}, "method": {"name": "r²SCAN supercell at one k-point, searched from several starting structures in PBEsol, corrected for its size, and set against HSE06's band edges", "program": "VASP 6.6.1, with our DFT code for the band edges and the permittivity, and pydefect 0.10.1 for the correction"}, "notes": ["Charges from +1 to −1 were calculated, in a supercell of 52 atoms whose images lie 9.7 Å apart. There, at one mean-value k-point, away from Γ, VASP relaxed eight defect structures with PBEsol, and then, with r²SCAN, the best at each charge that the defect held. A relaxation stops, often at its first step in the second functional, once it is predicted to gain under 4 meV more in the first or 8 meV in the second, and that gain is counted. One that runs out of steps may have up to 50 meV left. The size correction (after Kumagai and Oba) uses a static permittivity of 10.3, from our DFT code's perturbation theory with r²SCAN. That functional gives this crystal a direct gap of only 0.44 eV, so the permittivity is a rough one, from a coarse k-mesh that avoids the points of high symmetry.", "Only the nearest neighbours are listed, so longer bonds may be left out."], "caution": "Some of these results are doubtful; see the notes after them.", "values": {"host_band_gap_eV": 0.71, "stable_charges": [1, 0], "further_charges_may_be_stable": true, "transition_levels": [{"charges": "+1/0", "above_valence_band_eV": null, "below_conduction_band_eV": null}], "formation_energy_with_fermi_level_at_valence_band_top_eV": {"+1": -0.15, "0": null, "-1": 2.04}, "formation_energy_with_fermi_level_in_mid_gap_eV": 0.2, "growth_for_these_energies": {"favours_the_defect": "most", "chemical_potentials_from_elements_at_0_K_eV": {"Sb": -0.47, "Ge": -0.53}, "in_equilibrium_with": ["solid Na₅As₄ from the Materials Project", "solid Na₃Sb from the Materials Project"]}, "unpaired_electrons": {"+1": 0, "0": 1}}, "structure": {"origin_choice": 2, "cell": {"a": 13.732}, "sites": [["Na", "16c", 0, 0, 0], ["Na", "48f", 0.3986, 0.125, 0.125], ["Ge", "8a", 0.125, 0.125, 0.125], ["As", "32e", 0.2304, 0.2304, 0.2304]], "relaxed_in": "r²SCAN", "starting_structure": "a guess, made by putting other elements into another crystal's structure, and relaxing or resizing it with learned potentials"}, "ground_state": {"method": "r²SCAN", "program": "our DFT code", "energy_above_hull_meV_per_atom": 0, "magnetic_order": "none"}, "notes_on_the_results": {"notes": ["Aligned by the mean electrostatic potential, HSE06's valence-band top lies 0.22 eV below r²SCAN's, and its conduction-band bottom 0.08 eV above r²SCAN's, whose gap is 0.40 eV with the supercell's settings. Unless it is said below, a deep level stays put while those edges move, so its depth changes by that edge's shift.", "It isn't known whether the defect can turn negative.", "At a charge of +1, it has 4 As at 2.60 Å and 4 Na at 3.07 to 3.09 Å, where Ge had 4 As at 2.51 Å and 4 Na at 2.97 Å. At a charge of 0 the defect has the localised electron. 26% of its orbital is on one Sb, with 58% in all on four As nearby. The Sb's 4 bonds to As, of 2.60 Å, lengthen by between 0.07 and 0.10 Å.", "These further numbers aren't settled. The distortion that traps the electron costs 0.30 eV, so that its light would peak at 0.30 eV.", "At a charge of 0 the electron is loosely trapped. In our tests such ones came out up to 1.1 eV deeper than in HSE06, so that charge's energy and levels aren't settled.", "These numbers aren't settled, and are only for information. With the Fermi level at the valence-band top, the formation energy came out at 0.45 eV at a charge of 0. A localised carrier's energy is from an orbital of the distorted cell without it, and moves with its band edge from r²SCAN to HSE06. Counted from the valence-band top, the runs put the level (+1/0) at 0.60 eV.", "With the Fermi level less than 0.15 eV above the valence-band top its energy is below zero, so it would form until it had pushed the Fermi level back.", "The remaining notes are on the crystal's structure and ground state.", "In r²SCAN, a gap as narrow as this crystal's is often half the real one, or less."], "on_the_method": {"known_error": "Twenty donors' levels were 0.15 eV from measured ones on average, but the seven deeper than 0.1 eV were 0.4 off and the worst 1.4; formation energies were 0.5 eV off for Schottky and Frenkel pairs, nearly all in halides, and a like calculation of neutral oxygen vacancies was 0.8 eV off."}}, "run_times": {"this_property": ["Our DFT code, r²SCAN single point (26 atoms, 16 k-points): 12 s on 4 vCPUs (Intel Xeon).", "Our DFT code, HSE06 single point with band energies (26 atoms, 3×3×3 k-mesh, bands at 1 k-point): 44 s on 32 vCPUs (AMD EPYC).", "Our DFT code, r²SCAN single point with band energies (26 atoms, 3×3×3 k-mesh, bands at 4 k-points): 25 s on 4 vCPUs (Intel Xeon).", "Our DFT code, r²SCAN DFPT permittivity and Born charges with their ground state (26 atoms, 16 k-points): 5.1 min on 16 vCPUs (AMD EPYC).", "Our DFT code, r²SCAN DFPT Γ-point phonons with their ground state (26 atoms, 16 k-points): 27 min on 16 vCPUs (Intel Xeon).", "pydefect, finite-size charge corrections, 14 runs: 2 to 3 s each on 4 vCPUs (AMD EPYC), summing to 34 s.", "Its runs, timed or not, include those on the perfect crystal, and any on an element, but not those behind its hull of competing phases."]}}